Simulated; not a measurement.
{"formula": "K6AtCl5", "space_group": "C2/m", "property": "band gap", "method": {"name": "HSE06, without phonons or spin–orbit coupling, but for the values that name the coupling", "program": "dft", "known_error": "We have no test against measurement on compounds of At, and in our tests on ten ionic halides to which it gave 4 to 6 eV, HSE06 was 1.1 to 2.6 eV narrower than the measured band gap."}, "notes": ["The change that spin–orbit coupling makes to the gap is from HSE06 made self-consistent with it.", "The remaining notes are on the crystal's structure and ground state.", "Nearly all the compounds of At from which the hull is built are copies of like elements' compounds, so a missing competing phase is likelier than usual.", "Spin–orbit coupling, left out unless a result names it, is strong in At. In our r²SCAN tests it raised four astatides' formation energies by 0.2 eV per At atom, lowered KAtF₄'s by as much, and narrowed the astatides' gaps by up to 0.9 eV."], "values": {"band_gap_eV": 5.14, "gap_type": "direct", "valence_top_at": "Γ", "conduction_bottom_at": "Γ", "least_direct_gap_eV": 5.14, "band_gap_with_spin_orbit_eV": 4.44, "least_direct_gap_with_spin_orbit_eV": 4.44}, "structure": {"cell": {"a": 7.865, "b": 13.596, "c": 7.845, "beta": 109.67}, "sites": [["K", "4i", 0.2683, 0, 0.7374], ["K", "8j", 0.2336, 0.321, 0.74], ["At", "2a", 0, 0, 0], ["Cl", "2d", 0, 0.5, 0.5], ["Cl", "4g", 0, 0.333, 0], ["Cl", "4h", 0, 0.1613, 0.5]], "relaxed_in": "r²SCAN+rVV10", "starting_structure": "a guess, made by putting other elements into another crystal's structure, with its cell estimated from like compounds, by learned potentials and a fit to DFT's volumes"}, "ground_state": {"method": "r²SCAN+rVV10", "program": "dft", "energy_above_hull_meV_per_atom": 26, "band_gap_eV": 4.59, "band_gap_with_spin_orbit_eV": 3.93, "magnetic_order": "none"}, "run_times": {"this_property": ["HSE06 single point with band energies (12 atoms, 18 k-points, bands at 4 k-points): 27 s on 16 vCPUs (Intel Xeon).", "HSE06 single point (12 atoms, 12 k-points): 15 s on 16 vCPUs (Intel Xeon).", "HSE06+SOC single point (12 atoms, 12 k-points): 4.2 min on 16 vCPUs (Intel Xeon).", "Together these used 79 vCPU-minutes."]}}